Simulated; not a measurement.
{"formula": "BiOI", "space_group": "P4/nmm", "property": "Seebeck coefficient against doping and temperature", "of": {"carriers": "electrons"}, "method": {"name": "Boltzmann equation at a constant relaxation time, on r²SCAN's bands with spin–orbit coupling and without rVV10", "program": "The DFT code and BoltzTraP2 26.3.1", "known_error": "In our only tests with gaps over 1 eV in r²SCAN, on three oxides and TiCoSb, whose gaps reach 2.2 eV, it fell short of all 14 measured coefficients, typically by a third. Our checks add no k-points between the lines that a note describes, so a value can occasionally be off by several times what they show, above all where many bands cross near an edge, as in a supercell."}, "notes": ["Each mass is that of one parabolic band with as many electrons and the same conductivity or Seebeck coefficient.", "While one sign of carrier conducts, the coefficient depends on how the relaxation time changes with energy, and not on its length. The second set of values has scattering in proportion to the density of states, which in doped crystals missed measurements by more, nearly always falling short, and sometimes had the wrong sign.", "Doping only moves the Fermi level in the static crystal's bands, which is crude at 10²¹ per cm³. Phonon drag and polarons are left out, and whether the crystal can be so doped or so heated isn't calculated.", "The remaining notes are on the crystal's structure and ground state.", "The gap in r²SCAN+rVV10 is typically 20 to 30% too narrow, by our tests.", "With spin–orbit coupling a gap in r²SCAN+rVV10 is usually too narrow, so it needn't be nearer the real one than the gap without."], "caution": "Some of these results are doubtful; see the notes after them.", "structure": {"origin_choice": 2, "cell": {"a": 3.99, "c": 9.239}, "sites": [["Bi", "2c", 0.25, 0.25, 0.1319], ["O", "2a", 0.75, 0.25, 0], ["I", "2c", 0.25, 0.25, 0.6689]], "relaxed_in": "r²SCAN+rVV10", "starting_structure": "a measured one from the Crystallography Open Database"}, "values": {"net_doping_per_cm3": [1e+18, 1e+19, 1e+20, 1e+21], "seebeck_coefficient_microvolt_per_K": {"300 K": [-450, -253, -71, -23], "600 K": [-513, -315, -124, -52], "900 K": [-556, -358, -168, -79]}, "seebeck_coefficient_with_scattering_by_density_of_states_microvolt_per_K": {"300 K": [-436, -240, -61, 42], "600 K": [-495, -297, -101, 44], "900 K": [-526, -328, -129, 33]}, "seebeck_coefficient_by_axis_microvolt_per_K": {"a": {"300 K": [-450, -253, -71, -22], "600 K": [-513, -315, -123, -49], "900 K": [-555, -357, -166, -76]}, "c": {"300 K": [-396, -204, -93, -60], "600 K": [-552, -362, -229, -113], "900 K": [-681, -488, -312, -149]}}, "conductivity_over_relaxation_time_1e18_per_ohm_m_s": {"300 K": [0.078, 0.78, 7.2, 33], "600 K": [0.072, 0.72, 6.7, 33], "900 K": [0.065, 0.65, 6.0, 32]}, "conductivity_over_relaxation_time_by_axis_1e18_per_ohm_m_s": {"a": {"300 K": [0.12, 1.2, 11, 48], "600 K": [0.11, 1.1, 9.9, 48], "900 K": [0.097, 0.96, 8.9, 46]}, "c": {"300 K": [0.0015, 0.013, 0.085, 4.2], "600 K": [0.0012, 0.012, 0.13, 4.6], "900 K": [0.0016, 0.017, 0.2, 4.4]}}, "undoped_seebeck_coefficient_microvolt_per_K": {"900 K": -449}, "undoped_seebeck_coefficient_with_scattering_by_density_of_states_microvolt_per_K": {"900 K": -838}, "undoped_seebeck_coefficient_by_axis_microvolt_per_K": {"a": {"900 K": -471}, "c": {"900 K": 531}}, "undoped_conductivity_over_relaxation_time_1e18_per_ohm_m_s": {"900 K": 0.0017}, "undoped_conductivity_over_relaxation_time_by_axis_1e18_per_ohm_m_s": {"a": {"900 K": 0.0024}, "c": {"900 K": 0.00011}}, "undoped_carriers_of_each_sign_per_cm3": {"900 K": 2e+16}, "fermi_level_above_the_conduction_band_bottom_eV": {"300 K": [-0.08, -0.01, 0.1, 0.49], "600 K": [-0.2, -0.08, 0.09, 0.46], "900 K": [-0.34, -0.16, 0.05, 0.42]}, "conductivity_mass_in_electron_masses": {"300 K": [0.36, 0.36, 0.39, 0.84], "600 K": [0.39, 0.39, 0.42, 0.85], "900 K": [0.43, 0.43, 0.47, 0.88]}, "seebeck_mass_in_electron_masses": {"300 K": [0.71, 0.69, 0.53, 0.78], "600 K": [0.58, 0.58, 0.51, 0.88], "900 K": [0.54, 0.54, 0.52, 0.92]}, "highest_power_factor_over_relaxation_time_1e10_W_per_m_K2_s": {"300 K": 6.0, "600 K": 11, "900 K": 20}, "doping_at_that_power_factor_per_cm3": {"300 K": 3e+19, "600 K": 5e+19, "900 K": 1e+21}, "seebeck_coefficient_at_that_power_factor_microvolt_per_K": {"300 K": -169, "600 K": -173, "900 K": -79}, "with_a_coefficient_of_at_least_100_microvolt_per_K": {"highest_power_factor_over_relaxation_time_1e10_W_per_m_K2_s": {"900 K": 17}, "doping_at_that_power_factor_per_cm3": {"900 K": 1e+20}, "seebeck_coefficient_at_that_power_factor_microvolt_per_K": {"900 K": -165}}, "gap_of_these_bands_eV": 1.52}, "ground_state": {"method": "r²SCAN+rVV10", "program": "dft", "energy_above_hull_meV_per_atom": 0, "magnetic_order": "none"}, "notes_on_the_results": {"notes": ["The bands have a gap of 1.52 eV, against a gap of 1.93 eV without spin–orbit coupling.", "Within 0.3 eV of their bottom, the conduction bands have minima at Z (one valley) and at Z (one valley, 0.22 eV higher). Valleys with a barrier of under 15 meV between them count as one. Where two bands cross, the interpolation can make the crossing look like a valley.", "The sums count the calculated bands' states within 1.2 eV of the band edges, with BoltzTraP2's limit on the Fermi function's argument (fd._FD_XMAX) set to 60. For the second set, our script finds the mean squared velocity at each energy in bins of 0.005 meV, on up to eight randomly shifted k-meshes.", "BoltzTraP2 interpolated the bands from 1,021 k-points that symmetry leaves distinct, and misses further points near the edges by about 1 meV. The crystal's lattice planes lie up to 9.2 Å apart, so each k-point near a band edge was put on a line of 16 across the zone, at right angles to those planes. As a check, the sums were repeated with lines of half as many, and with a Fourier series that is smoother from one line to the next, each time with other random shifts. That changes the given tables of Seebeck coefficients and conductivities by 1% or less, with a coefficient's size taken as at least 86 μV/K and at most 500.", "The undoped values hang on the gap, and the coefficient above all on the assumption that electrons and holes have the same relaxation time. At 900 K they hold only for a perfect crystal, since a real one's defects can outnumber so few carriers. At 300 and 600 K so few carriers cross the gap that they aren't given.", "The values without an axis are for grains of all orientations side by side. It can conduct under 5% as well along c as it does at best, so the coefficient there is of little use.", "The highest power factor is sought among the dopings of 10¹⁷ to 10²¹ per cm³ that give the coefficient the carriers' own sign, and leave the Fermi level within 0.5 eV of the gap. At 900 K it is still rising at one of those limits. At 900 K its coefficient is under 100 μV/K in size, so the carriers' own conduction of heat would leave a poor thermoelectric."]}, "run_times": {"this_property": ["r²SCAN single point, 2 runs (6 atoms): 3 s (64 k-points) and 9 s (256 k-points) on 4 vCPUs (AMD EPYC).", "r²SCAN single point with band energies, 3 runs (6 atoms, 64 k-points): from 6 s (bands at 10 k-points) to 10 s (bands at 63 k-points) on 4 vCPUs (AMD EPYC), summing to 24 s.", "r²SCAN+SOC single point with band energies, 3 runs (6 atoms, 64 k-points): from 9 s (bands at 40 k-points) to 19 s (bands at 194 k-points) on 16 vCPUs (AMD EPYC), summing to 42 s.", "r²SCAN+SOC single point with band energies, 3 runs (6 atoms, 64 k-points): from 68 s to 80 s (both of those: bands at 238 k-points) on 4 vCPUs (Intel Xeon), summing to 3.6 min.", "BoltzTraP2, band interpolation and Boltzmann transport, 3 runs (6 atoms, 7 bands): from 17 s to 24 s (both of those: 1,021 irreducible k-points) on 4 vCPUs (AMD EPYC), summing to 61 s.", "BoltzTraP2, band interpolation and search for valleys (6 atoms, 7 bands, 314 irreducible k-points): 3 s on 4 vCPUs (AMD EPYC).", "Together these used 32 vCPU-minutes."]}}